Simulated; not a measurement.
{"formula": "CsTlSc2S4", "space_group": "P-6m2", "property": "band gap", "method": {"name": "HSE06, without phonons or spin–orbit coupling, but for the values that name the coupling", "program": "dft", "known_error": "In our tests on 56 compounds of Tl, Pb or Bi, HSE06 without spin–orbit coupling missed the measured gap by 0.5 eV on average, and was usually too wide."}, "notes": ["The change that spin–orbit coupling makes to the gap is from HSE06 made self-consistent with it.", "In our tests on 16 gaps under 4 eV, HSE06 with the coupling was 0.2 eV narrower than measured on average, and it can be 1 eV narrower in an ionic crystal."], "structure": {"cell": {"a": 3.834, "c": 15.414}, "sites": [["Cs", "1a", 0, 0, 0], ["Tl", "1d", "1/3", "2/3", 0.5], ["Sc", "2i", "2/3", "1/3", 0.2594], ["S", "2g", 0, 0, 0.3498], ["S", "2h", "1/3", "2/3", 0.1687]], "relaxed_in": "r²SCAN", "starting_structure": "a calculated one from the Open Quantum Materials Database"}, "values": {"band_gap_eV": 2.1, "gap_type": "indirect", "valence_top_at": "A", "conduction_bottom_at": "M", "least_direct_gap_eV": 3.0, "least_direct_gap_at": "A", "band_gap_with_spin_orbit_eV": 1.9, "least_direct_gap_with_spin_orbit_eV": 2.98}, "ground_state": {"method": "r²SCAN", "program": "dft", "energy_above_hull_meV_per_atom": 8, "band_gap_eV": 1.61, "band_gap_with_spin_orbit_eV": 1.52, "magnetic_order": "none"}, "run_times": {"this_property": ["HSE06 single point with band energies (8 atoms, 72 k-points, bands at 1 k-point): 21 s on 16 vCPUs (Intel Xeon).", "HSE06 single point with band energies (8 atoms, 50 k-points, bands at 2 k-points): 22 s on 16 vCPUs (Intel Xeon).", "HSE06+SOC single point with band energies (8 atoms, 50 k-points, bands at 2 k-points): 2.5 min on 16 vCPUs (Intel Xeon).", "Together these used 51 vCPU-minutes."]}}